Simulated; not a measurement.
{"formula": "C4H5N3O4S", "space_group": "P2_1/c", "property": "electric field gradients and quadrupole couplings", "method": {"name": "r²SCAN+rVV10", "program": "dft", "known_error": "In our tests on 74 crystals, 83 quadrupole couplings of various elements lay typically 10% from the measured ones, and within 25% four times in five, though small ones can be far off."}, "notes": ["The gradients are for atoms at rest. Vzz is the tensor's principal value of largest size. A coupling is the size of eQVzz/h, for the isotope's tabulated quadrupole moment Q (Stone, IAEA, INDC(NDS)-0833, 2021). A site's number counts its element's sites in the structure's order.", "Our tests had no ²H, and no ¹⁴N in a molecule. Where water or a CH₃, NH₃ or NH₄ group turns, a measured coupling is an average, and can be far smaller.", "The remaining notes are on the crystal's structure and ground state.", "In a crystal of molecules, the gap in r²SCAN+rVV10 was typically 35 to 45% narrower than by G₀W₀ in our tests."], "caution": "Some of these results are doubtful; see the notes after them.", "structure": {"cell": {"a": 3.585, "b": 10.062, "c": 18.687, "beta": 96.36}, "sites": [["C", "4e", 0.0653, 0.1771, 0.3965], ["C", "4e", 0.2407, 0.0401, 0.3832], ["C", "4e", 0.2849, 0.0134, 0.0818], ["C", "4e", 0.3474, 0.1931, 0.1674], ["H", "4e", 0.0871, 0.6075, 0.0154], ["H", "4e", 0.2411, 0.5797, 0.5534], ["H", "4e", 0.2884, 0.2429, 0.7692], ["H", "4e", 0.4363, 0.691, 0.9127], ["H", "4e", 0.4446, 0.1238, 0.708], ["O", "4e", 0.0834, 0.2303, 0.8554], ["O", "4e", 0.1053, 0.689, 0.0449], ["O", "4e", 0.2043, 0.5479, 0.93], ["O", "4e", 0.4048, 0.0308, 0.3283], ["N", "4e", 0.3607, 0.2186, 0.7193], ["N", "4e", 0.416, 0.1174, 0.0534], ["N", "4e", 0.4479, 0.2189, 0.1017], ["S", "4e", 0.196, 0.0301, 0.1709]], "relaxed_in": "r²SCAN+rVV10", "starting_structure": "a measured one from the Crystallography Open Database"}, "values": {"sites": {"C1": {"Vzz_1e21_V_per_m2": 3.84, "asymmetry": 0.84}, "C2": {"Vzz_1e21_V_per_m2": 3.38, "asymmetry": 0.16}, "C3": {"Vzz_1e21_V_per_m2": -2.96, "asymmetry": 0.06}, "C4": {"Vzz_1e21_V_per_m2": 1.75, "asymmetry": 0.68}, "H1": {"Vzz_1e21_V_per_m2": 3.24, "asymmetry": 0.08, "isotope": "2H", "quadrupole_coupling_size_MHz": 0.224, "highest_NQR_line_MHz": 0.172}, "H2": {"Vzz_1e21_V_per_m2": 2.77, "asymmetry": 0.07, "isotope": "2H", "quadrupole_coupling_size_MHz": 0.192, "highest_NQR_line_MHz": 0.147}, "H3": {"Vzz_1e21_V_per_m2": 2.96, "asymmetry": 0.19, "isotope": "2H", "quadrupole_coupling_size_MHz": 0.205, "highest_NQR_line_MHz": 0.163}, "H4": {"Vzz_1e21_V_per_m2": 2.25, "asymmetry": 0.26, "isotope": "2H", "quadrupole_coupling_size_MHz": 0.155, "highest_NQR_line_MHz": 0.126}, "H5": {"Vzz_1e21_V_per_m2": 2.77, "asymmetry": 0.21, "isotope": "2H", "quadrupole_coupling_size_MHz": 0.191, "highest_NQR_line_MHz": 0.153}, "O1": {"Vzz_1e21_V_per_m2": -14.4, "asymmetry": 0.04, "isotope": "17O", "quadrupole_coupling_size_MHz": 8.93, "highest_NQR_line_MHz": 2.68}, "O2": {"Vzz_1e21_V_per_m2": 12.4, "asymmetry": 0.29, "isotope": "17O", "quadrupole_coupling_size_MHz": 7.65, "highest_NQR_line_MHz": 2.26}, "O3": {"Vzz_1e21_V_per_m2": -11.4, "asymmetry": 0.69, "isotope": "17O", "quadrupole_coupling_size_MHz": 7.06, "highest_NQR_line_MHz": 1.97}, "O4": {"Vzz_1e21_V_per_m2": -13.3, "asymmetry": 0.35, "isotope": "17O", "quadrupole_coupling_size_MHz": 8.23, "highest_NQR_line_MHz": 2.41}, "N1": {"Vzz_1e21_V_per_m2": -6.46, "asymmetry": 0.63, "Vzz_axis": "at 89° to the line to its nearest atom, an H", "isotope": "14N", "quadrupole_coupling_size_MHz": 3.19, "highest_NQR_line_MHz": 2.9}, "N2": {"Vzz_1e21_V_per_m2": -9.61, "asymmetry": 0.57, "Vzz_axis": "at 38° to its shortest bond (to C)", "isotope": "14N", "quadrupole_coupling_size_MHz": 4.75, "highest_NQR_line_MHz": 4.23}, "N3": {"Vzz_1e21_V_per_m2": -7.35, "asymmetry": 0.9, "Vzz_axis": "at 89° to the line to its nearest atom, an H", "isotope": "14N", "quadrupole_coupling_size_MHz": 3.63, "highest_NQR_line_MHz": 3.54}, "S": {"Vzz_1e21_V_per_m2": 18.4, "asymmetry": 0.69, "isotope": "33S", "quadrupole_coupling_size_MHz": 30.8, "highest_NQR_line_MHz": 16.6}}}, "ground_state": {"method": "r²SCAN+rVV10", "program": "dft", "energy_above_hull_meV_per_atom": 189, "magnetic_order": "none"}, "notes_on_the_results": {"notes": ["By Löwdin's projections, N1's p orbital along the axis of Vzz holds 1.60 electrons, and the two across it 1.30 each on average; N2's p orbital along the axis of Vzz holds 1.54 electrons, and the two across it 1.09 each on average; N3's p orbital along the axis of Vzz holds 1.53 electrons, and the two across it 1.19 each on average. These counts move charge from anions to cations, so they compare only between sites with like neighbours, and to about 0.03 electron. In our tests such counts followed large changes of a gradient, but not always those of about 10%.", "Where the asymmetry is near 1, Vzz's sign and axis say little."]}, "run_times": {"this_property": ["r²SCAN+rVV10 single point with electric field gradients (68 atoms, 56 k-points): 39 s on 16 vCPUs (Intel Xeon).", "r²SCAN+rVV10 single point (68 atoms, 56 k-points): 45 s on 16 vCPUs (Intel Xeon).", "Together these used 22 vCPU-minutes."]}}